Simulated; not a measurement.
{"material": "Lu₅Si₃ on AlN(0001)", "family": "contacts to nitride semiconductors", "design": {"semiconductor": "AlN", "face": "(0001)", "contact": "Lu5Si3"}, "name": "Lu₅Si₃ on AlN(0001)", "semiconductor": "AlN", "semiconductor_face": "(0001)", "contact": "Lu5Si3", "contact_structure": "relaxed from COD 7222809", "contact_space_group": "P6_3/mcm", "spin": "none, so any magnetic order is left out", "terminating_element": null, "segregated_element": null, "method": "Periodic cells of alternating semiconductor and contact, each with two interfaces and its own orientation of the contact, which takes the strain. The learned potential PET-MAD chose each cell's endings and arrangement. Our DFT code then relaxed all but the semiconductor's middle in r²SCAN (PAW, 480 eV). A barrier joins r²SCAN's Fermi level to the bulk's HSE06 band edges through the electrostatic potential in that middle, with spin–orbit coupling in the valence edge. It is the named face's, and the interface energy is the mean of that face's and the opposite one's. The interface energy is against the bulk semiconductor and the strained contact, whose strain energy is the learned potential's, at the chemical potentials given, which are in the middle of any range that is left free, and against the pure element for any added atoms. That with no reservoir has each cell at the potentials that favour it least, of those that the two crystals allow. A relaxation has settled once its forces are under 0.12 eV/Å and the next step promises under 0.03 eV, or once they are under 0.35 eV/Å and two steps have gained under 0.03 eV.", "check_against_measurements": {"summary": "This method failed its comparison with measurements on such contacts. Against published electron barriers of 13 contacts on GaN and AlN, it was 1.16 eV off (root mean square), though studies of n-type and p-type layers differ by more than that among themselves. Within one study, the difference between two contacts was 1.00 eV off, which is worse than the 0.42 eV of predicting none. AlGaN₂, BN, most compounds and interface energies are unchecked. That comparison came before the search was made to favour stoichiometric faces, and a rerun of most of its cases was still worse than predicting none. The calculated gaps of GaN and AlN are 3.15 and 5.61 eV, against a measured 3.43 (Liu et al., MRS Proceedings) and 6.02 (Physical Review B 82, 075208, 2010). So these values are this method's, and aren't known to be a real contact's.", "properties": {}}, "known_limit": "Where our DFT code holds a lanthanide's 4f shell in the core, it uses pslibrary's PAW files with an added f projector. That projector was set by agreement with VASP, so a repeat in VASP isn't wholly independent.", "notes": ["with one cell, the barrier is that of the arrangement found, and another search could give a different one", "on this polar face the barrier is rough, as the potential's slope in the semiconductor's middle is followed in a straight line to the face", "the 4f electrons of Lu are held in the core, as for a trivalent atom", "every interface is clean and at 0 K; the search lets the outer 3 to 4 Å of each crystal mix, which for a reactive metal can take up most or all of the contact, as that may be only 11 Å thick", "the search is short and can miss the lowest arrangement, and the barriers have no image lowering or band bending", "the k-mesh is shifted to leave out the zone's centre, so states at a band's very edge aren't sampled; a negative barrier means that the Fermi level lies in the band, and its size is rough", "VASP supplied the band edges' small steps from the k-mesh to the true extrema, and the spin–orbit shift", "in choosing the cells, any more or less N than a stoichiometric face has was priced at whichever end of the semiconductor's range of chemical potentials favours it least", "the search could add or remove outer atoms, so the element that meets the contact needn't be the one that usually ends this face"], "electron_barrier_eV": 1.91, "hole_barrier_eV": 3.7, "hse06_band_gap_eV": 5.61, "interface_energy_J_per_m2": 1.63, "interface_energy_with_no_reservoir_J_per_m2": 1.81, "values_are": "means over the cells", "cells_without_a_result": 0, "barrier_standard_error_eV": 0.27, "barrier_standard_error_is": "from the 0.27 eV by which such a contact's cells usually scatter", "chemical_potentials_against_the_elements_eV": {"Al": -1.63, "N": -1.63, "Lu": -0.64, "Si": -1.06}, "cells": [{"contact_face": "(0001)", "contact_strains_percent": [0.3, 0.3], "area_angstrom2": 58.5, "formula": "Al63Lu32N63Si18", "electron_barrier_eV": 1.91, "hole_barrier_eV": 3.7, "interface_energy_J_per_m2": 1.63, "rough_electron_barrier_at_the_opposite_face_eV": 1.84, "k_mesh": [4, 4, 1], "largest_force_eV_per_angstrom": 0.14, "relaxation_settled": true, "thickest_mixed_layer_angstrom": 0.0, "contact_atoms": 50, "contact_atoms_over_3.6_angstrom_from_the_semiconductors": 40, "structure_from_the_learned_potential": {"lattice_angstrom": [[-1.553, 8.069, 0.0], [-6.212, -5.38, 0.0], [1.103, -0.783, 41.999]], "species": ["Lu", "Lu", "Lu", "Lu", "Lu", "Si", "Si", "Si", "Lu", "Lu", "Lu", "Lu", "N", "N", "N", "N", "N", "N", "N", "Al", "Al", "Al", "Al", "Al", "Al", "Al", "N", "N", "N", "N", "N", "N", "N", "Al", "Al", "Al", "Al", "Al", "Al", "Al", "N", "N", "N", "N", "N", "N", "N", "Al", "Al", "Al", "Al", "Al", "Al", "Al", "N", "N", "N", "N", "N", "N", "N", "Al", "Al", "Al", "Al", "Al", "Al", "Al", "N", "N", "N", "N", "N", "N", "N", "Al", "Al", "Al", "Al", "Al", "Al", "Al", "N", "N", "N", "N", "N", "N", "N", "Al", "Al", "Al", "Al", "Al", "Al", "Al", "N", "N", "N", "N", "N", "N", "N", "Al", "Al", "Al", "Al", "Al", "Al", "Al", "N", "N", "N", "N", "N", "N", "N", "Al", "Al", "Al", "Al", "Al", "Al", "Al", "N", "N", "N", "N", "N", "N", "N", "Al", "Al", "Al", "Al", "Al", "Al", "Al", "Si", "Si", "Si", "Lu", "Lu", "Lu", "Lu", "Lu", "Lu", "Lu", "Lu", "Si", "Si", "Si", "Lu", "Lu", "Lu", "Si", "Lu", "Lu", "Si", "Si", "Lu", "Lu", "Si", "Lu", "Lu", "Lu", "Si", "Si", "Lu", "Lu", "Lu", "Si", "Lu", "Lu", "Si", "Si"], "cartesian_positions_angstrom": [[-4.255, -2.84, -15.843], [-7.266, 0.827, -15.703], [-4.446, 2.342, -14.726], [-2.289, -0.268, -14.628], [-1.144, 2.996, -14.6], [-3.299, 4.893, -14.386], [-5.111, -0.536, -14.264], [-5.682, -4.806, -14.018], [-4.077, -2.789, -12.599], [-1.815, 5.988, -12.196], [-1.348, 1.13, -11.87], [-4.627, 0.963, -11.87], [-6.233, 0.063, -10.452], [-3.054, 5.384, -10.387], [-4.604, -2.712, -10.375], [-3.148, 0.091, -10.367], [-0.1, -0.009, -10.349], [-4.678, 2.629, -10.307], [-1.505, 2.622, -10.223], [-4.6, 4.44, -9.732], [-4.676, -0.937, -9.7], [-1.522, 4.432, -9.694], [-6.289, 1.843, -9.652], [-1.63, -0.924, -9.654], [-6.115, -3.576, -9.597], [-3.109, 1.857, -9.553], [-4.643, 4.478, -7.83], [-4.668, -0.899, -7.83], [-1.539, 4.48, -7.814], [-1.58, -0.899, -7.794], [-6.235, 1.797, -7.79], [-6.182, -3.594, -7.754], [-3.108, 1.799, -7.723], [-3.101, 5.369, -7.181], [-6.215, 0.002, -7.174], [-4.629, -2.691, -7.165], [-4.677, 2.699, -7.159], [-3.122, -0.004, -7.152], [-1.535, 2.695, -7.152], [-0.019, -0.009, -7.151], [-4.65, -2.687, -5.288], [-6.21, -0.002, -5.294], [-3.112, -0.005, -5.28], [-4.667, 2.693, -5.283], [-0.007, -0.005, -5.278], [-1.547, 2.692, -5.278], [-3.103, 5.375, -5.296], [-6.208, -3.587, -4.67], [-1.552, 4.484, -4.67], [-4.662, -0.898, -4.665], [-6.215, 1.792, -4.668], [-1.557, -0.902, -4.668], [-3.108, 1.795, -4.673], [-4.655, 4.483, -4.667], [-6.212, -3.586, -2.781], [-1.553, 4.483, -2.781], [-4.659, -0.897, -2.781], [-6.212, 1.793, -2.781], [-1.553, -0.897, -2.781], [-3.106, 1.793, -2.781], [-4.659, 4.483, -2.781], [-4.659, -2.69, -2.193], [-6.212, 0.0, -2.193], [-3.106, 0.0, -2.193], [-4.659, 2.69, -2.193], [0.0, 0.0, -2.193], [-1.553, 2.69, -2.193], [-3.106, 5.38, -2.193], [-4.659, -2.69, -0.294], [-6.212, 0.0, -0.294], [-3.106, 0.0, -0.294], [-4.659, 2.69, -0.294], [0.0, 0.0, -0.294], [-1.553, 2.69, -0.294], [-3.106, 5.38, -0.294], [-6.212, -3.586, 0.294], [-1.553, 4.483, 0.294], [-4.659, -0.897, 0.294], [-6.212, 1.793, 0.294], [-1.553, -0.897, 0.294], [-3.106, 1.793, 0.294], [-4.659, 4.483, 0.294], [-6.212, -3.586, 2.193], [-1.553, 4.483, 2.193], [-4.659, -0.897, 2.193], [-6.212, 1.793, 2.193], [-1.553, -0.897, 2.193], [-3.106, 1.793, 2.193], [-4.659, 4.483, 2.193], [-4.659, -2.69, 2.781], [-6.212, 0.0, 2.781], [-3.106, 0.0, 2.781], [-4.659, 2.69, 2.781], [0.0, 0.0, 2.781], [-1.553, 2.69, 2.781], [-3.106, 5.38, 2.781], [-4.668, -2.687, 4.699], [-6.212, 0.0, 4.694], [-3.101, -0.002, 4.694], [-4.656, 2.681, 4.699], [-0.001, 0.005, 4.694], [-1.557, 2.687, 4.694], [-3.1, 5.387, 4.699], [-6.224, -3.588, 5.266], [-1.548, 4.476, 5.253], [-4.655, -0.888, 5.253], [-6.221, 1.793, 5.253], [-1.549, -0.885, 5.266], [-3.099, 1.784, 5.265], [-4.659, 4.484, 5.227], [-4.658, 4.484, 7.126], [-4.651, -0.881, 7.177], [-6.227, 1.793, 7.177], [-1.544, 4.471, 7.177], [-3.094, 1.774, 7.206], [-6.235, -3.585, 7.206], [-1.541, -0.875, 7.208], [-4.655, -2.689, 7.667], [-4.66, 2.694, 7.667], [-3.107, 5.378, 7.669], [-6.212, 0.001, 7.723], [-1.569, 2.699, 7.772], [-7.75, 2.701, 7.773], [-3.105, -0.016, 7.773], [-4.648, -2.704, 9.556], [-4.65, 2.708, 9.556], [-3.126, 5.38, 9.559], [-6.212, 0.0, 9.661], [-1.604, 2.731, 9.779], [-7.703, 2.716, 9.782], [-3.115, -0.063, 9.783], [-4.66, 4.484, 10.124], [-6.195, -3.502, 10.256], [-6.107, 1.776, 10.245], [-4.728, -0.977, 10.247], [-1.49, -0.952, 10.26], [-1.591, 4.583, 10.246], [-3.186, 1.769, 10.26], [-5.308, -2.421, 12.519], [-2.554, 5.814, 12.526], [-4.563, 2.002, 12.526], [-7.487, 2.915, 12.76], [-3.054, -0.352, 12.763], [-1.883, 2.824, 12.765], [-6.212, 0.002, 13.697], [-4.663, 4.485, 13.841], [-6.225, -3.134, 15.529], [-2.717, 6.972, 15.531], [-3.488, 1.565, 15.53], [-3.991, -1.206, 15.442], [-6.272, 2.538, 15.439], [-2.161, 4.069, 15.437], [-6.219, 0.004, 16.936], [-4.659, 4.489, 16.968], [-7.424, 2.936, 18.506], [-4.6, 1.958, 18.498], [-1.934, 2.875, 18.511], [-3.073, -0.409, 18.51], [-2.494, 5.81, 18.503], [-5.331, -2.364, 18.501], [-6.211, 0.006, 20.022], [-4.668, 4.484, 20.023], [-2.159, 4.065, 21.536], [-2.728, 7.002, 21.516], [-6.249, -3.162, 21.526], [-3.456, 1.559, 21.535], [-6.276, 2.538, 21.552], [-3.992, -1.204, 21.549], [-6.225, -0.007, 23.108], [-4.652, 4.493, 23.074], [-7.439, 2.937, 24.473], [-4.606, 1.949, 24.59], [-1.928, 2.902, 24.513], [-3.077, -0.438, 24.483], [-2.484, 5.796, 24.625], [-5.328, -2.366, 24.617]]}, "structure_relaxed_in_r2scan": {"lattice_angstrom": [[-1.553, 8.069, 0.0], [-6.212, -5.38, 0.0], [1.412, -0.825, 42.194]], "species": ["Lu", "Lu", "Lu", "Lu", "Lu", "Si", "Si", "Si", "Lu", "Lu", "Lu", "Lu", "N", "N", "N", "N", "N", "N", "N", "Al", "Al", "Al", "Al", "Al", "Al", "Al", "N", "N", "N", "N", "N", "N", "N", "Al", "Al", "Al", "Al", "Al", "Al", "Al", "N", "N", "N", "N", "N", "N", "N", "Al", "Al", "Al", "Al", "Al", "Al", "Al", "N", "N", "N", "N", "N", "N", "N", "Al", "Al", "Al", "Al", "Al", "Al", "Al", "N", "N", "N", "N", "N", "N", "N", "Al", "Al", "Al", "Al", "Al", "Al", "Al", "N", "N", "N", "N", "N", "N", "N", "Al", "Al", "Al", "Al", "Al", "Al", "Al", "N", "N", "N", "N", "N", "N", "N", "Al", "Al", "Al", "Al", "Al", "Al", "Al", "N", "N", "N", "N", "N", "N", "N", "Al", "Al", "Al", "Al", "Al", "Al", "Al", "N", "N", "N", "N", "N", "N", "N", "Al", "Al", "Al", "Al", "Al", "Al", "Al", "Si", "Si", "Si", "Lu", "Lu", "Lu", "Lu", "Lu", "Lu", "Lu", "Lu", "Si", "Si", "Si", "Lu", "Lu", "Lu", "Si", "Lu", "Lu", "Si", "Si", "Lu", "Lu", "Si", "Lu", "Lu", "Lu", "Si", "Si", "Lu", "Lu", "Lu", "Si", "Lu", "Lu", "Si", "Si"], "cartesian_positions_angstrom": [[-4.616, -2.793, -15.92], [-7.566, 0.824, -15.823], [-4.83, 2.406, -14.767], [-2.621, -0.264, -14.561], [-1.52, 3.022, -14.643], [-3.637, 4.931, -14.539], [-5.521, -0.5, -14.186], [-6.012, -4.742, -14.118], [-4.298, -2.69, -12.624], [-2.017, 5.873, -12.348], [-1.413, 1.043, -11.824], [-4.646, 0.93, -11.804], [-6.203, 0.058, -10.358], [-3.038, 5.373, -10.345], [-4.609, -2.696, -10.338], [-3.145, 0.107, -10.263], [-0.095, 0.01, -10.275], [-4.682, 2.618, -10.248], [-1.516, 2.622, -10.195], [-4.601, 4.442, -9.773], [-4.664, -0.932, -9.673], [-1.509, 4.437, -9.717], [-6.299, 1.839, -9.644], [-1.616, -0.935, -9.662], [-6.129, -3.568, -9.61], [-3.108, 1.865, -9.534], [-4.642, 4.482, -7.815], [-4.664, -0.899, -7.779], [-1.536, 4.484, -7.79], [-1.575, -0.906, -7.762], [-6.233, 1.794, -7.748], [-6.18, -3.588, -7.728], [-3.107, 1.804, -7.676], [-3.098, 5.364, -7.192], [-6.215, 0.0, -7.177], [-4.625, -2.694, -7.173], [-4.678, 2.706, -7.171], [-3.115, -0.004, -7.161], [-1.531, 2.702, -7.166], [-0.018, -0.006, -7.165], [-4.647, -2.689, -5.273], [-6.207, -0.0, -5.274], [-3.109, -0.002, -5.265], [-4.668, 2.695, -5.268], [-0.009, -0.002, -5.268], [-1.542, 2.693, -5.266], [-3.101, 5.374, -5.28], [-6.205, -3.586, -4.682], [-1.548, 4.484, -4.68], [-4.658, -0.898, -4.677], [-6.216, 1.794, -4.681], [-1.557, -0.902, -4.68], [-3.105, 1.798, -4.689], [-4.653, 4.483, -4.677], [-6.212, -3.586, -2.781], [-1.553, 4.483, -2.781], [-4.659, -0.897, -2.781], [-6.212, 1.793, -2.781], [-1.553, -0.897, -2.781], [-3.106, 1.793, -2.781], [-4.659, 4.483, -2.781], [-4.659, -2.69, -2.193], [-6.212, 0.0, -2.193], [-3.106, 0.0, -2.193], [-4.659, 2.69, -2.193], [0.0, 0.0, -2.193], [-1.553, 2.69, -2.193], [-3.106, 5.38, -2.193], [-4.659, -2.69, -0.294], [-6.212, 0.0, -0.294], [-3.106, 0.0, -0.294], [-4.659, 2.69, -0.294], [0.0, 0.0, -0.294], [-1.553, 2.69, -0.294], [-3.106, 5.38, -0.294], [-6.212, -3.586, 0.294], [-1.553, 4.483, 0.294], [-4.659, -0.897, 0.294], [-6.212, 1.793, 0.294], [-1.553, -0.897, 0.294], [-3.106, 1.793, 0.294], [-4.659, 4.483, 0.294], [-6.212, -3.586, 2.193], [-1.553, 4.483, 2.193], [-4.659, -0.897, 2.193], [-6.212, 1.793, 2.193], [-1.553, -0.897, 2.193], [-3.106, 1.793, 2.193], [-4.659, 4.483, 2.193], [-4.659, -2.69, 2.781], [-6.212, 0.0, 2.781], [-3.106, 0.0, 2.781], [-4.659, 2.69, 2.781], [0.0, 0.0, 2.781], [-1.553, 2.69, 2.781], [-3.106, 5.38, 2.781], [-4.669, -2.691, 4.68], [-6.212, -0.0, 4.68], [-3.103, -0.002, 4.68], [-4.654, 2.682, 4.681], [0.0, 0.005, 4.681], [-1.557, 2.688, 4.68], [-3.102, 5.388, 4.681], [-6.223, -3.587, 5.284], [-1.552, 4.478, 5.268], [-4.656, -0.895, 5.268], [-6.216, 1.794, 5.267], [-1.549, -0.886, 5.281], [-3.099, 1.784, 5.283], [-4.66, 4.484, 5.245], [-4.661, 4.484, 7.123], [-4.656, -0.896, 7.166], [-6.216, 1.795, 7.165], [-1.554, 4.477, 7.167], [-3.094, 1.774, 7.195], [-6.234, -3.586, 7.197], [-1.543, -0.877, 7.192], [-4.657, -2.701, 7.731], [-4.651, 2.699, 7.72], [-3.118, 5.383, 7.72], [-6.212, -0.0, 7.74], [-1.569, 2.703, 7.813], [-7.746, 2.696, 7.807], [-3.111, -0.022, 7.807], [-4.66, -2.73, 9.601], [-4.622, 2.712, 9.585], [-3.138, 5.402, 9.585], [-6.212, 0.002, 9.642], [-1.603, 2.751, 9.766], [-7.689, 2.7, 9.753], [-3.138, -0.077, 9.753], [-4.652, 4.484, 10.262], [-6.234, -3.529, 10.341], [-6.093, 1.774, 10.248], [-4.742, -0.985, 10.265], [-1.49, -0.906, 10.327], [-1.59, 4.601, 10.251], [-3.153, 1.735, 10.324], [-5.294, -2.402, 12.582], [-2.557, 5.765, 12.531], [-4.62, 1.981, 12.52], [-7.502, 2.899, 12.792], [-3.048, -0.336, 12.774], [-1.88, 2.79, 12.754], [-6.244, 0.001, 13.798], [-4.655, 4.452, 13.91], [-6.247, -3.167, 15.574], [-2.741, 6.961, 15.605], [-3.505, 1.554, 15.625], [-4.03, -1.244, 15.46], [-6.293, 2.505, 15.51], [-2.19, 4.072, 15.514], [-6.223, -0.038, 17.004], [-4.695, 4.488, 17.023], [-7.445, 2.918, 18.585], [-4.618, 1.934, 18.561], [-1.958, 2.842, 18.597], [-3.087, -0.426, 18.611], [-2.511, 5.769, 18.575], [-5.342, -2.377, 18.589], [-6.228, -0.005, 20.114], [-4.686, 4.455, 20.117], [-2.183, 4.06, 21.616], [-2.746, 6.996, 21.605], [-6.275, -3.196, 21.632], [-3.467, 1.536, 21.642], [-6.287, 2.519, 21.677], [-4.027, -1.24, 21.643], [-6.279, -0.044, 23.218], [-4.633, 4.5, 23.196], [-7.434, 2.901, 24.593], [-4.618, 1.918, 24.682], [-1.953, 2.85, 24.67], [-3.075, -0.444, 24.607], [-2.502, 5.751, 24.824], [-5.342, -2.379, 24.726]]}}], "notes_on_the_results": {"notes": ["the search could add or remove atoms at the chemical potentials given, as if from a reservoir, and the interface energy includes what that gained; had the two crystals been their only source, with pure elements left over, the same cells would give 1.81 J/m², or less if those elements reacted in turn"]}, "run_times": ["structure search with the learned potential PET-MAD (176 atoms): 917 s on 16 vCPUs (AMD EPYC).", "r²SCAN relaxation in our DFT code (176 atoms): 1,546 s on 16 vCPUs (Intel Xeon).", "r²SCAN single point in our DFT code (176 atoms): 826 s on 16 vCPUs (AMD EPYC)."]}